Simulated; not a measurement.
{"material": "ZrO2 with La on 12.5% of the cation sites and compensating vacancies on 3.12% of the O sites, with the dopants in quasi-random arrangement 3, stress-free", "series": ["ZrO2 with 4 La on cation sites and 2 anion vacancies, in a cell of 32 formula units, stress-free: the dopants' arrangement changes", "ZrO2 with 4 X on cation sites and 2 anion vacancies, in a cell of 32 formula units, with the dopants in quasi-random arrangement 3, stress-free: the element X changes", "ZrO2 with 2n La on cation sites and n anion vacancies, in a cell of 32 formula units, with the dopants in quasi-random arrangement 3, stress-free: the number n changes"], "method": "Plane-wave PAW DFT in our DFT code, with static nuclei, in a neutral periodic cell of 32 formula units, Zr28La4O62. Structures were searched with the learned potential PET-MAD, which also proposed the steps, and relaxed on r²SCAN+rVV10's forces at the k-point (¼, ¼, ¼). Values in r²SCAN, PBEsol and LDA are each relaxed again in that functional, on its own lattice, and HSE06's are single points on the r²SCAN+rVV10 structures. Energies, gaps and charges are taken on four k-points that include Γ, after a search for lower electronic states, which also tries spin in the main method, and in the others if the gap is narrow. A gap is between the last filled and the first empty level there, a defect's included. The smooth cutoff is centred at 570 eV, or 510 eV in HSE06. The cell's edges are free and its angles held, but for the monoclinic phase's own. The polar phase's long axis is a, its polar and spacer layers alternate along b, and its polar axis is c. Space groups are those of the pure oxides. Each phase was tested for a plateau by relaxing its atoms further, towards 0.001 eV/Å, and then its cell if they moved, and any fall of over 0.5 meV per formula unit was kept. The cations are in one fixed quasi-random arrangement. Coordinations are Hoppe's effective ones, with their weighted bond lengths. PET-MAD tried each compensating vacancy or guest anion on each site in turn, separately in each stress-free phase. With several such vacancies that reaches only a few of their arrangements, so a phase's lowest one may lie several to tens of meV per formula unit under the one that is given. The search for the tetragonal phase leans against forms in which Hf and Zr lose their eighth bond, and of two searches for a sevenfold phase, one that keeps it whole is preferred to one that half collapses. Two cells' levels are lined up by the mean electrostatic potential at their O atoms. There is no vibrational, surface or interface energy.", "known_errors": ["The checks against measurements give mean differences, for r²SCAN+rVV10 unless another method is named. Our marks were set beforehand. A value's is in brackets, and changes between compositions or stresses have to be within 50% of their size, with 80% going the right way.", "The polar phase's lattice constants, against measured ones of HfO2 with Ce, Y or Zr and of ZrO2: 0.6% off on 16 values (mark 1%). This met our marks.", "The HSE06 gap, against a film of Hf0.5Zr0.5O2: 6% too high on 1 value (mark 10%). This met our marks.", "The tetragonal phase's energy over the monoclinic's at 0 K, against the heats of that change in hot HfO2 and ZrO2: 28% too high on 2 values (mark 30%); the change is 98% off. This missed our marks.", "Whether the dopants with which one lab found a high remanent polarisation (Y, La, Sr, Ba, Nd, Sm and Er) favour polar over monoclinic HfO2, at 6.25%, more than those with a low one (Al, Ga, In, Mg, Co and Ni): 42 of 42 pairs go the right way. This met our marks. The order within either group wasn't tested.", "Which way HfO2's phases move with more Y, Sr, Ba, Mg or Ce, against experiment: 5 of 6 go the right way. This met our marks. The wrong one is Mg's.", "Other dopants weren't checked, nor the effects of vacancies or strain.", "VASP's r²SCAN+rVV10 differs by 6% on 23 energies (of 36 meV per formula unit on average).", "In undoped crystals, on 33 energies (of 47 meV per formula unit on average), the differences from the RPA are 6% for r²SCAN+rVV10, 33% for r²SCAN, 13% for PBEsol, 35% for LDA and 50% for HSE06.", "A doped cell's stress-free phases are searched twice, the second time harder. So a lower form may remain.", "Another quasi-random arrangement of the dopants changed 84 energies between phases by 24% on average, and 28 meV per formula unit at most."], "doubts": ["Some of these results are doubtful; see the notes after them."], "energy_over_the_polar_phase_meV_per_formula_unit": {"monoclinic (P2₁/c)": {"r²SCAN+rVV10": -7.0, "r²SCAN": -17.3, "LDA": -7.5, "HSE06": -24.0, "methods_agree_on_the_sign": "yes"}, "antipolar orthorhombic (Pbca)": {"r²SCAN+rVV10": -11.6, "r²SCAN": -9.7, "PBEsol": -10.6, "LDA": -13.4, "HSE06": -11.2, "methods_agree_on_the_sign": "yes"}, "tetragonal (P4₂/nmc)": {"r²SCAN+rVV10": -64.1, "r²SCAN": -58.5, "PBEsol": -61.2, "LDA": -75.6, "HSE06": -60.8, "methods_agree_on_the_sign": "yes"}}, "lowest_of_these": {"r²SCAN+rVV10": "tetragonal", "r²SCAN": "tetragonal", "PBEsol": "tetragonal", "LDA": "tetragonal", "HSE06": "tetragonal"}, "changes": {"from": "ZrO2 with La on 12.5% of the cation sites and compensating vacancies on 3.12% of the O sites, stress-free", "the polar phase's own energy, in meV per formula unit": {"methods_agree_on_the_sign": "yes"}, "the monoclinic (P2₁/c) phase's energy over the polar phase's, in meV per formula unit": {"HSE06": -4.0, "methods_agree_on_the_sign": "yes", "note": "In the other case a cell that this rests on has partly collapsed towards another phase or variant."}, "the antipolar orthorhombic (Pbca) phase's energy over the polar phase's, in meV per formula unit": {"methods_agree_on_the_sign": "yes among these, but there is no value in LDA", "note": "In the other case a cell that this rests on has partly collapsed towards another phase or variant. Its record lists a further doubt on this."}, "the tetragonal (P4₂/nmc) phase's energy over the polar phase's, in meV per formula unit": {"methods_agree_on_the_sign": "yes", "note": "In the other case a cell that this rests on has partly collapsed towards another phase or variant."}, "the polar phase's gap, in eV": {"r²SCAN+rVV10": 0.05, "r²SCAN": 0.04, "PBEsol": 0.05, "LDA": 0.07, "HSE06": 0.03, "methods_agree_on_the_sign": "too close to tell", "note": "In the other case a cell that this rests on has partly collapsed towards another phase or variant."}, "the polar phase's last filled and first empty levels, in eV": {"HSE06": [-0.06, -0.03]}}, "phases": {"polar orthorhombic (Pca2₁)": {"search": "PET-MAD relaxed 323 starts, of which 157 kept this phase, and r²SCAN+rVV10 refined 18.", "r²SCAN+rVV10": {"a_b_c_A": [5.31, 5.14, 5.17], "volume_per_cation_site_A3": 35.28, "by_element": {"La": {"coordination": 7.0, "bond_A": 2.413, "bader_charge_e": 2.15}, "Zr": {"coordination": 6.4, "bond_A": 2.142, "bader_charge_e": 2.67}, "O": {"coordination": 3.2, "bond_A": 2.155, "bader_charge_e": -1.35}}, "mean_anion_shifts_from_fluorite_A": {"tetragonal_along_a": 0.317, "polar_along_c": 0.238, "antipolar_along_c": 0.234}, "rms_shift_from_the_pure_phase_A": 0.25}, "r²SCAN": {"a_b_c_A": [5.33, 5.154, 5.187]}, "PBEsol": {"a_b_c_A": [5.293, 5.129, 5.159]}, "LDA": {"a_b_c_A": [5.236, 5.095, 5.115]}, "gap_eV": {"r²SCAN+rVV10": 4.1, "r²SCAN": 4.13, "PBEsol": 3.62, "LDA": 3.61, "HSE06": 5.19}, "lowest_sites_found": [{"what": "anion vacancy", "bonded_sites": ["Zr", "Zr", "Zr"], "nearest_dopant_A": 3.5, "nearest_vacancy_A": 3.0}, {"what": "anion vacancy", "bonded_sites": ["Zr", "Zr", "Zr"], "nearest_dopant_A": 4.3, "nearest_vacancy_A": 3.0}]}, "monoclinic (P2₁/c)": {"search": "PET-MAD relaxed 219 starts, of which 192 kept this phase, and r²SCAN+rVV10 refined 18.", "r²SCAN+rVV10": {"a_b_c_A": [5.312, 5.174, 5.282], "angles_deg": [90.0, 90.0, 97.3], "volume_per_cation_site_A3": 36.0, "by_element": {"La": {"coordination": 6.2, "bond_A": 2.385, "bader_charge_e": 2.13}, "Zr": {"coordination": 6.5, "bond_A": 2.141, "bader_charge_e": 2.67}, "O": {"coordination": 3.3, "bond_A": 2.153, "bader_charge_e": -1.34}}}, "r²SCAN": {"a_b_c_A": [5.354, 5.202, 5.282], "angles_deg": [90.0, 90.0, 97.6]}, "PBEsol": {"a_b_c_A": [5.318, 5.177, 5.262], "angles_deg": [90.0, 90.0, 97.8]}, "LDA": {"a_b_c_A": [5.256, 5.132, 5.229], "angles_deg": [90.0, 90.0, 97.6]}, "gap_eV": {"r²SCAN+rVV10": 3.87, "r²SCAN": 3.87, "PBEsol": 3.39, "LDA": 3.37, "HSE06": 4.94}, "last_filled_and_first_empty_levels'_shifts_from_the_polar_phase_eV": {"HSE06": [0.0, -0.25]}, "lowest_sites_found": [{"what": "anion vacancy", "bonded_sites": ["La", "La", "Zr"], "nearest_dopant_A": 2.0, "nearest_vacancy_A": 8.7}, {"what": "anion vacancy", "bonded_sites": ["La", "Zr", "Zr"], "nearest_dopant_A": 2.1, "nearest_vacancy_A": 8.7}]}, "antipolar orthorhombic (Pbca)": {"search": "PET-MAD relaxed 203 starts, of which 191 kept this phase, and r²SCAN+rVV10 refined 18.", "r²SCAN+rVV10": {"a_b_c_A": [5.255, 5.17, 5.177], "volume_per_cation_site_A3": 35.16, "by_element": {"La": {"coordination": 7.1, "bond_A": 2.418, "bader_charge_e": 2.15}, "Zr": {"coordination": 6.5, "bond_A": 2.146, "bader_charge_e": 2.68}, "O": {"coordination": 3.3, "bond_A": 2.161, "bader_charge_e": -1.35}}}, "r²SCAN": {"a_b_c_A": [5.267, 5.182, 5.191]}, "PBEsol": {"a_b_c_A": [5.239, 5.157, 5.164]}, "LDA": {"a_b_c_A": [5.196, 5.12, 5.123]}, "gap_eV": {"r²SCAN+rVV10": 4.11, "r²SCAN": 4.14, "PBEsol": 3.65, "LDA": 3.63, "HSE06": 5.23}, "last_filled_and_first_empty_levels'_shifts_from_the_polar_phase_eV": {"HSE06": [0.02, 0.05]}, "lowest_sites_found": [{"what": "anion vacancy", "bonded_sites": ["La", "La", "Zr"], "nearest_dopant_A": 2.1, "nearest_vacancy_A": 5.4}, {"what": "anion vacancy", "bonded_sites": ["Zr", "Zr", "Zr"], "nearest_dopant_A": 3.6, "nearest_vacancy_A": 5.4}]}, "tetragonal (P4₂/nmc)": {"search": "PET-MAD relaxed 267 starts, of which 205 kept this phase, and r²SCAN+rVV10 refined 11.", "r²SCAN+rVV10": {"a_b_c_A": [5.18, 5.18, 5.193], "volume_per_cation_site_A3": 34.84, "by_element": {"La": {"coordination": 7.7, "bond_A": 2.449, "bader_charge_e": 2.15}, "Zr": {"coordination": 6.7, "bond_A": 2.153, "bader_charge_e": 2.69}, "O": {"coordination": 3.3, "bond_A": 2.169, "bader_charge_e": -1.35}}, "rms_shift_from_the_pure_phase_A": 0.39, "share_of_Hf_and_Zr_with_eight_bonds_of_those_that_vacancies_allow": 0.19}, "r²SCAN": {"a_b_c_A": [5.191, 5.191, 5.212]}, "PBEsol": {"a_b_c_A": [5.164, 5.164, 5.177]}, "LDA": {"a_b_c_A": [5.126, 5.126, 5.128]}, "gap_eV": {"r²SCAN+rVV10": 4.29, "r²SCAN": 4.29, "PBEsol": 3.81, "LDA": 3.87, "HSE06": 5.44}, "last_filled_and_first_empty_levels'_shifts_from_the_polar_phase_eV": {"HSE06": [-0.08, 0.17]}, "lowest_sites_found": [{"what": "anion vacancy", "bonded_sites": ["Zr", "Zr", "Zr", "Zr"], "nearest_dopant_A": 4.2, "nearest_vacancy_A": 6.4}, {"what": "anion vacancy", "bonded_sites": ["Zr", "Zr", "Zr", "Zr"], "nearest_dopant_A": 4.2, "nearest_vacancy_A": 6.4}]}, "non-polar orthorhombic (Pbcn)": {"search": "PET-MAD relaxed 387 starts, of which 0 kept this phase, and r²SCAN+rVV10 refined 2.", "not_found": "In r²SCAN+rVV10 it relaxed to a structure nearer to the tetragonal phase. It ended 0.29 Å rms from the pure tetragonal phase, with 2 atoms over 0.7 Å from its sites, and 15% of the way to the antipolar phase. That end lies at -13.8 meV per formula unit from the polar phase."}}, "r²SCAN+rVV10_structure_of_the_polar_phase": {"cell_A": [[10.62, 0.0, 0.0], [0.0, 10.281, 0.0], [0.0, 0.0, 10.34]], "fractional_positions": {"La": "0.0056 0.9939 0.0100; 0.2558 0.2467 0.5153; 0.2434 0.5097 0.2470; 0.7506 0.9946 0.7450", "Zr": "0.0097 0.0138 0.4923; 0.9805 0.2460 0.2493; 0.9896 0.2405 0.7594; 0.0121 0.5048 0.9994; 0.0146 0.5154 0.4983; 0.9867 0.7357 0.2377; 0.9806 0.7179 0.7479; 0.2376 0.0125 0.2603; 0.2580 0.0065 0.7652; 0.2673 0.2424 0.0016; 0.2344 0.5072 0.7529; 0.2682 0.7443 0.9917; 0.2649 0.7469 0.5001; 0.5160 0.0123 0.0016; 0.5184 0.0156 0.4952; 0.4838 0.2407 0.2461; 0.4941 0.2437 0.7558; 0.5162 0.5099 0.0009; 0.5132 0.5113 0.4953; 0.4846 0.7519 0.2505; 0.4809 0.7395 0.7449; 0.7339 0.0152 0.2434; 0.7626 0.2473 0.9998; 0.7658 0.2479 0.5007; 0.7319 0.5107 0.2487; 0.7305 0.5010 0.7476; 0.7590 0.7367 0.9959; 0.7496 0.7378 0.5000", "O": "0.1397 0.1402 0.1337; 0.1053 0.1476 0.3760; 0.1257 0.0849 0.6409; 0.1310 0.1518 0.8744; 0.0552 0.4066 0.1712; 0.1787 0.4415 0.4511; 0.0718 0.4017 0.6772; 0.1868 0.4151 0.9402; 0.1186 0.6687 0.1095; 0.1032 0.6659 0.3796; 0.1307 0.6506 0.6266; 0.1096 0.6311 0.8694; 0.0546 0.9169 0.2392; 0.1793 0.9149 0.4498; 0.1654 0.8820 0.8893; 0.3859 0.0990 0.1272; 0.3745 0.1071 0.3741; 0.3999 0.0993 0.6379; 0.3731 0.1118 0.8827; 0.3215 0.3223 0.1756; 0.4349 0.3579 0.4128; 0.3231 0.3400 0.7131; 0.4398 0.3425 0.9397; 0.3953 0.6289 0.1142; 0.3754 0.6275 0.3816; 0.3820 0.6044 0.6265; 0.3630 0.6097 0.8732; 0.3064 0.8506 0.1656; 0.4273 0.8579 0.4163; 0.3174 0.8410 0.6711; 0.4181 0.8573 0.9078; 0.6305 0.1481 0.1231; 0.6202 0.1444 0.3707; 0.6336 0.1523 0.6165; 0.6166 0.1447 0.8795; 0.5655 0.4172 0.1787; 0.6863 0.4184 0.4298; 0.5656 0.4094 0.6749; 0.6818 0.4122 0.9256; 0.6374 0.6482 0.1265; 0.6130 0.6488 0.3740; 0.6343 0.6395 0.6252; 0.6111 0.6449 0.8730; 0.5692 0.9139 0.1816; 0.6974 0.9061 0.4164; 0.5777 0.8829 0.6482; 0.6663 0.8989 0.9420; 0.8717 0.1225 0.1334; 0.8630 0.1062 0.3775; 0.8986 0.1287 0.6159; 0.8684 0.1253 0.8786; 0.8103 0.3492 0.1760; 0.9304 0.3544 0.4193; 0.8175 0.3446 0.6775; 0.9304 0.3478 0.9248; 0.8779 0.6048 0.1205; 0.8617 0.6368 0.3722; 0.8730 0.6046 0.6260; 0.8650 0.6025 0.8717; 0.8321 0.8540 0.1519; 0.9095 0.8537 0.5844; 0.8954 0.8455 0.8660"}}, "notes_on_the_results": {"doubts": ["Of two searches for the stress-free monoclinic phase, before any neutral vacancy was added, the less distorted cell was kept, which lay 19% of the way to another phase or variant. The other, at 39%, was 2 meV per formula unit lower in r²SCAN+rVV10.", "The cell that is listed as tetragonal is so only on average. It has distorted with the cell's own period, and only 19% of the Hf and Zr that could have eight bonds keep them. An undistorted tetragonal phase would lie higher."]}, "run_times": ["one phase's search with PET-MAD, and its r²SCAN+rVV10 relaxations in our DFT code, 5 runs (94 atoms): 1,248 to 4,297 s each on 4 vCPUs (AMD EPYC).", "one phase's search with PET-MAD, and its r²SCAN+rVV10 relaxations in our DFT code, 5 runs (94 atoms): 3,532 to 5,551 s each on 8 vCPUs (AMD EPYC, Intel Xeon).", "tighter r²SCAN+rVV10 relaxations of the phases in our DFT code, 4 runs (94 atoms): 60 to 124 s each on 8 vCPUs (AMD EPYC, Intel Xeon).", "r²SCAN+rVV10 single points in our DFT code, with a search for lower electronic states and Bader charges (94 atoms): 1,744 s on 8 vCPUs (Intel Xeon).", "the phases, bands and saddle relaxed again in r²SCAN, in our DFT code, with steps from PET-MAD (94 atoms): 945 s on 8 vCPUs (Intel Xeon).", "tighter r²SCAN relaxations of the phases in our DFT code (94 atoms): 687 s on 8 vCPUs (Intel Xeon).", "r²SCAN single points in our DFT code, with a search for lower electronic states (94 atoms): 763 s on 8 vCPUs (Intel Xeon).", "the phases, bands and saddle relaxed again in PBEsol, in our DFT code, with steps from PET-MAD (94 atoms): 815 s on 8 vCPUs (Intel Xeon).", "tighter PBEsol relaxations of the phases in our DFT code (94 atoms): 200 s on 8 vCPUs (Intel Xeon).", "PBEsol single points in our DFT code, with a search for lower electronic states (94 atoms): 275 s on 8 vCPUs (Intel Xeon).", "the phases, bands and saddle relaxed again in LDA, in our DFT code, with steps from PET-MAD (94 atoms): 1,536 s on 8 vCPUs (Intel Xeon).", "tighter LDA relaxations of the phases in our DFT code (94 atoms): 207 s on 8 vCPUs (AMD EPYC).", "LDA single points in our DFT code, with a search for lower electronic states (94 atoms): 141 s on 8 vCPUs (Intel Xeon).", "HSE06 single points in our DFT code, with a search for lower electronic states (94 atoms): 52 s on one H100."]}